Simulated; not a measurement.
{"formula": "Pb3TiO6", "space_group": "Cmc2_1", "property": "pair of antisites", "of": {"defect": "Pb and Ti on each other's sites", "charge": 0}, "method": {"name": "r²SCAN supercell, relaxed in a fixed cell", "program": "dft", "known_error": "It wasn't checked against measurement; in our tests larger cells changed it by up to 0.52 eV, and may change it by more where the two atoms aren't neighbours or leave their sites."}, "notes": ["Only the neutral defect was calculated, though in a crystal with a gap a charged one may cost less.", "An element's sites are numbered in the order in which the structure lists them.", "The values leave out spin–orbit coupling.", "The remaining notes are on the crystal's structure and ground state.", "The gap in r²SCAN is typically 20 to 30% too narrow, by our tests."], "structure": {"cell": {"a": 9.422, "b": 12.106, "c": 5.428}, "sites": [["Pb", "4a", 0, 0.092, 0], ["Pb", "8b", 0.1904, 0.3976, 0.0466], ["Ti", "4a", 0, 0.2729, 0.5668], ["O", "4a", 0, 0.234, 0.2396], ["O", "4a", 0, 0.4166, 0.5878], ["O", "8b", 0.1464, 0.0172, 0.2752], ["O", "8b", 0.1466, 0.2148, 0.7567]], "relaxed_in": "r²SCAN", "starting_structure": "a calculated one from the Alexandria database"}, "values": {"energy_to_exchange_two_nearby_atoms_eV": null}, "ground_state": {"method": "r²SCAN", "program": "dft", "energy_above_hull_meV_per_atom": 105, "magnetic_order": "none"}, "notes_on_the_results": {"notes": ["Its energy isn't settled. Of the 30 atoms over 5.0 Å away, it moves 9 by more than the 0.5 Å that is allowed. The largest such move is O's 1.58 Å, so the supercell may be too small for it, or the crystal unstable. The crystal itself has a lower form, into which the defect lets it relax. With both atoms back on their own sites, the supercell of 80 atoms relaxes to 20 meV per atom under the crystal, or 1.59 eV in all. There O has moved furthest, by 1.13 Å, and to within 0.1 Å the space group is P1. In a supercell of 80 atoms that repeats every 10.9 Å, the calculation gave 1.86 eV for the exchange of Pb2–Ti (3.50 Å). The swap is set against the supercell relaxed without it, which lies 1.59 eV under the undistorted crystal. A lone swap's energy in this crystal may be very different, so nothing here counts as a value. A learned potential (PET-OMat) finds the crystal itself ready to distort, as DFT does, so DFT started from the undistorted crystal. Other minima weren't looked for, and one may be lower."]}, "run_times": {"this_property": ["The learned potential PET-OMat, relaxations of a supercell with an antisite pair (80 atoms, 4 defect positions): 79 s on 16 vCPUs (AMD EPYC).", "r²SCAN relaxation in a fixed cell, 5 runs (80 atoms, 6 k-points): from 54 s (13 steps) to 4.3 min (28 steps) on 16 vCPUs (Intel Xeon), summing to 12 min.", "r²SCAN single point, 10 runs (80 atoms): from 33 s (6 k-points, spin-polarised) to 2.6 min (3×3×3 k-mesh) on 16 vCPUs (Intel Xeon), summing to 11 min.", "r²SCAN single point, 2 runs (20 atoms): 9 s (24 k-points) and 23 s (108 k-points) on 4 vCPUs.", "Together these used 6.6 vCPU-hours.", "Its runs, timed or not, include those on the perfect crystal."]}}